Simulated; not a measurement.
{"material": "amorphous SiO₂/largely crystalline HfO₂ with an oxide layer of 50% Ce and 50% Li", "family": "dipole layers between amorphous silica and largely crystalline hafnia", "design": {"dopant": "Li", "codopant": "Ce", "share": 50}, "added_cations_1e14_per_cm2": {"Ce": 3.63, "Li": 3.63}, "method": "Learned potentials made this structure. NEP89 quenched the two films, and PET-MAD relaxed them, and then, with every mass set to 25 u, melted the middle of the stack at 5000 K, held it at 3200 K for 4.5 ps, cooled it to 1400 K in 9 ps and then to 100 K, and relaxed it. r²SCAN at 500 eV (PAW, Γ point, dipole correction) then relaxed it for up to 12 steps, towards 0.12 eV/Å. Atoms tagged 0 stayed where the potentials put them, and those tagged 2 moved as one body. The undoped stacks' and crystalline oxides' values were calculated beforehand in the DFT code, with the same PAW files. A threshold shift is the vacuum step of a blank, which is the same stack with a layer of HfO₂, less this stack's.", "check_against_measurements": "This method missed its check: for six elements, differences between mean shifts were 0.32 V off, where 0.25 was allowed and predicting no change gives 0.44. That supports a large change's direction, and not its size. The other quantities are unchecked. No measured shift was compared for Ce. No measured shift was compared for Li.", "limits": "There is no silicon channel, gate metal or fixed charge, and the layer was put at the interface by hand. The potentials have no explicit long-range electrostatics. PET-MAD's energies favour large dipoles more than r²SCAN's do, so it probably exaggerates differences between layers. The slab's free faces can set its gap. The melt's height is fixed by an assumed volume for each oxide, which the added thickness mostly repeats.", "note": "This is one small glass. Its step scatters from glass to glass by 0.6 to 1.2 V, depending on the layer, so only the mean of many is a prediction. A state's shares are as the DFT code divides it among the atoms, and another division would give other shares.", "zero_of_the_shifts": "The blank only adds HfO₂ to HfO₂, which should shift nothing, yet its vacuum step lies 0.26 ± 0.05 V from that of the stack with no layer, for an unknown cause. So the zero of these shifts is unsure by about that much, and those from the blank were mostly more negative than the measured ones.", "threshold_shift_of_all_cells_V": {"mean": -0.729, "standard_error": 0.064, "cells": 121, "mean_from_the_stack_with_no_layer": -0.467}, "r2SCAN": {"vacuum_step_hafnia_less_silica_eV": -1.019, "slab_gap_eV": 1.038, "highest_filled_state_shares": {"O": 0.94, "Si": 0.0, "Hf": 0.05, "Ce": 0.0, "Li": 0.0}, "lowest_empty_state_shares": {"O": 0.03, "Si": 0.0, "Hf": 0.0, "Ce": 0.96, "Li": 0.0}, "threshold_shift_V": -1.367, "largest_force_left_eV_per_angstrom": 0.117, "dopants": {"Ce": {"effective_coordination_number": 5.23, "oxygen_bond_angstrom": 2.254, "share_of_its_oxygens_on_Si": 0.45, "share_of_its_oxygens_on_Hf": 0.55}, "Li": {"effective_coordination_number": 3.11, "oxygen_bond_angstrom": 2.008, "share_of_its_oxygens_on_Si": 0.67, "share_of_its_oxygens_on_Hf": 0.5}}, "Si_O_Si_bridges": 41, "oxygens_on_one_Si": 14, "O_O_bonds": 0}, "structure_from_the_learned_potentials": {"cell_angstrom": [10.5, 10.5, 29.0], "elements": "O Si Si Si O O O Si O O O Si Si O Si O Si Si Si O Si O O Si O O O Si Si O O O O O Si O O Si O O Si O O O O Si O O Si O O O O Si O Si O O O Si Si O O Si O O O O O O O O Hf O O Hf O O O O Hf O O Hf Hf O Hf O O O Hf O Hf O O O O O Hf O Hf O O O Hf O O Hf O O Hf Hf O O Hf O O O O Hf Hf O O O O Hf O Hf O O Hf O O O Hf O O O Hf O Hf O O Hf Ce Li Ce O O O O Ce O Li Li O O O Ce Li O O", "tags": "111000111110010001101110010110011100010110000011001010110000011100100001212122111212211222111112212121112212111121222211221111222212112222221121111111111111111111", "positions_angstrom": [[1.89, 3.514, 11.605], [3.488, 3.694, 11.675], [6.661, 7.029, 9.307], [1.159, 3.825, 6.209], [6.919, 7.622, 6.225], [6.469, 1.469, 6.446], [10.283, 4.209, 10.179], [7.286, 4.618, 10.857], [1.018, 9.904, 11.091], [7.922, 0.815, 11.267], [4.758, 9.804, 11.501], [8.874, 3.632, 6.535], [10.361, 4.846, 8.71], [6.68, 0.762, 14.732], [3.841, 4.795, 6.013], [1.033, 4.197, 7.796], [7.846, 0.888, 7.124], [7.128, 1.489, 10.038], [4.272, 0.185, 10.17], [4.77, 3.497, 5.614], [5.11, 5.786, 12.714], [0.272, 1.691, 10.557], [2.24, 4.03, 17.713], [8.081, 8.376, 7.109], [1.217, 0.791, 8.446], [5.897, 5.529, 14.091], [1.856, 8.238, 7.627], [6.239, 10.235, 15.942], [1.408, 0.621, 10.085], [8.982, 2.022, 6.828], [10.392, 9.069, 9.078], [4.231, 2.503, 12.466], [5.875, 5.101, 11.475], [4.905, 7.436, 12.745], [2.26, 1.358, 7.343], [3.602, 4.779, 7.612], [3.718, 9.927, 8.836], [0.39, 3.146, 11.241], [2.317, 4.683, 5.421], [7.296, 3.114, 10.238], [9.096, 4.153, 13.286], [7.567, 8.204, 8.668], [1.594, 2.268, 6.194], [10.159, 4.002, 5.583], [4.715, 6.122, 5.691], [6.066, 3.047, 6.497], [3.65, 5.103, 12.535], [5.534, 1.153, 9.911], [0.318, 7.854, 8.102], [0.245, 6.421, 8.876], [10.042, 3.021, 12.598], [8.157, 9.908, 6.568], [2.821, 9.563, 13.759], [4.162, 3.597, 8.554], [8.298, 4.829, 12.065], [5.756, 8.499, 11.788], [7.372, 3.883, 5.973], [3.384, 2.216, 8.156], [7.768, 0.681, 8.709], [3.17, 9.232, 7.46], [5.41, 7.195, 6.701], [3.98, 3.878, 10.116], [7.582, 5.794, 9.771], [0.361, 6.413, 14.698], [5.585, 6.609, 8.216], [2.811, 0.039, 6.567], [2.924, 0.99, 10.603], [9.612, 7.793, 6.981], [8.996, 4.578, 7.857], [4.389, 8.449, 6.769], [5.712, 3.369, 8.069], [5.732, 7.72, 10.393], [4.11, 0.047, 23.151], [3.879, 6.202, 18.747], [5.582, 0.048, 21.766], [3.317, 0.046, 19.549], [2.817, 8.804, 23.523], [8.102, 7.046, 21.571], [4.602, 10.348, 15.947], [6.726, 8.852, 19.95], [0.86, 9.804, 14.429], [8.105, 3.547, 21.573], [9.373, 9.39, 18.536], [4.11, 3.547, 23.153], [6.694, 5.3, 22.057], [1.512, 9.053, 19.863], [2.995, 5.749, 16.768], [5.577, 7.048, 21.764], [0.011, 1.797, 23.574], [0.01, 8.798, 23.576], [5.547, 3.17, 19.382], [9.33, 1.303, 19.227], [7.911, 5.204, 18.154], [6.637, 1.702, 19.972], [1.562, 7.19, 17.658], [2.856, 0.048, 21.565], [5.258, 8.796, 23.579], [0.328, 9.632, 16.362], [9.362, 3.547, 23.154], [6.422, 5.243, 19.812], [1.443, 5.302, 22.052], [1.491, 1.604, 19.872], [6.877, 0.047, 17.415], [8.12, 3.281, 14.223], [1.447, 1.799, 22.05], [0.326, 7.05, 21.761], [4.067, 8.674, 19.394], [6.697, 1.797, 22.059], [9.744, 6.984, 15.732], [6.649, 8.693, 15.424], [5.585, 7.252, 19.427], [10.158, 7.864, 17.412], [5.582, 3.548, 21.766], [9.077, 6.712, 18.525], [1.446, 8.8, 22.049], [0.331, 0.049, 21.76], [0.008, 5.299, 23.576], [5.255, 5.299, 23.579], [1.64, 5.633, 15.326], [0.741, 3.512, 19.014], [9.36, 7.048, 23.153], [8.108, 0.041, 21.573], [6.609, 3.395, 17.797], [9.691, 10.063, 13.324], [0.972, 7.752, 13.989], [7.795, 0.038, 19.21], [2.854, 3.55, 21.569], [9.364, 0.045, 23.152], [8.068, 5.3, 23.527], [8.071, 1.8, 23.528], [0.36, 0.318, 18.489], [2.814, 5.304, 23.523], [3.982, 7.375, 15.891], [4.774, 4.962, 16.368], [6.695, 8.798, 22.056], [2.85, 7.057, 21.567], [0.329, 3.55, 21.761], [2.818, 1.8, 23.522], [4.107, 7.049, 23.152], [5.258, 1.797, 23.579], [2.304, 7.145, 19.518], [1.943, 1.112, 14.856], [8.068, 8.797, 23.529], [5.919, 6.802, 15.794], [4.024, 0.754, 13.82], [3.001, 7.691, 13.913], [6.302, 3.521, 15.522], [4.342, 2.49, 15.308], [2.434, 10.493, 17.806], [10.029, 5.336, 13.824], [1.384, 5.348, 19.925], [9.398, 9.672, 11.078], [9.498, 4.068, 18.451], [7.885, 9.192, 13.956], [3.431, 9.087, 16.606], [7.45, 5.289, 16.178], [7.251, 8.777, 12.252], [6.436, 7.006, 17.731], [2.733, 2.002, 16.7], [8.17, 1.358, 13.505], [4.141, 1.828, 18.901], [0.682, 2.008, 17.423]]}, "structure_after_r2SCAN": {"cell_angstrom": [10.5, 10.5, 29.0], "elements": "O Si Si Si O O O Si O O O Si Si O Si O Si Si Si O Si O O Si O O O Si Si O O O O O Si O O Si O O Si O O O O Si O O Si O O O O Si O Si O O O Si Si O O Si O O O O O O O O Hf O O Hf O O O O Hf O O Hf Hf O Hf O O O Hf O Hf O O O O O Hf O Hf O O O Hf O O Hf O O Hf Hf O O Hf O O O O Hf Hf O O O O Hf O Hf O O Hf O O O Hf O O O Hf O Hf O O Hf Ce Li Ce O O O O Ce O Li Li O O O Ce Li O O", "tags": "111000111110010001101110010110011100010110000011001010110000011100100001212122111212211222111112212121112212111121222211221111222212112222221121111111111111111111", "positions_angstrom": [[1.85, 3.464, 11.632], [3.443, 3.688, 11.659], [6.65, 7.039, 9.301], [1.159, 3.825, 6.209], [6.919, 7.622, 6.225], [6.469, 1.469, 6.446], [10.28, 4.217, 10.181], [7.244, 4.62, 10.827], [0.978, 9.916, 11.108], [7.876, 0.822, 11.267], [4.731, 9.812, 11.499], [8.874, 3.632, 6.535], [10.361, 4.846, 8.71], [6.529, 0.714, 14.57], [3.841, 4.795, 6.013], [1.033, 4.197, 7.796], [7.846, 0.888, 7.124], [7.108, 1.491, 10.025], [4.253, 0.19, 10.166], [4.77, 3.497, 5.614], [5.052, 5.782, 12.668], [0.238, 1.686, 10.53], [2.073, 4.091, 17.603], [8.081, 8.376, 7.109], [1.217, 0.791, 8.446], [5.819, 5.512, 14.049], [1.856, 8.238, 7.627], [6.128, 10.248, 15.843], [1.383, 0.617, 10.084], [8.982, 2.022, 6.828], [10.392, 9.069, 9.078], [4.224, 2.518, 12.434], [5.826, 5.105, 11.428], [4.866, 7.433, 12.712], [2.26, 1.358, 7.343], [3.602, 4.779, 7.612], [3.718, 9.927, 8.836], [0.348, 3.128, 11.235], [2.317, 4.683, 5.421], [7.27, 3.117, 10.21], [9.023, 4.129, 13.253], [7.567, 8.204, 8.668], [1.594, 2.268, 6.194], [10.159, 4.002, 5.583], [4.715, 6.122, 5.691], [6.066, 3.047, 6.497], [3.591, 5.11, 12.498], [5.516, 1.152, 9.896], [0.318, 7.854, 8.102], [0.245, 6.421, 8.876], [9.958, 2.984, 12.562], [8.157, 9.908, 6.568], [2.762, 9.544, 13.694], [4.162, 3.597, 8.554], [8.249, 4.834, 12.034], [5.715, 8.498, 11.766], [7.372, 3.883, 5.973], [3.384, 2.216, 8.156], [7.768, 0.681, 8.709], [3.17, 9.232, 7.46], [5.41, 7.195, 6.701], [3.93, 3.883, 10.105], [7.572, 5.807, 9.763], [0.258, 6.454, 14.575], [5.585, 6.609, 8.216], [2.811, 0.039, 6.567], [2.901, 0.984, 10.602], [9.612, 7.793, 6.981], [8.996, 4.578, 7.857], [4.389, 8.449, 6.769], [5.712, 3.369, 8.069], [5.705, 7.743, 10.363], [3.855, 0.126, 23.036], [3.667, 6.286, 18.658], [5.327, 0.127, 21.651], [3.097, 0.172, 19.45], [2.562, 8.883, 23.408], [7.848, 7.125, 21.457], [4.494, 10.33, 15.865], [6.494, 8.951, 19.823], [0.807, 9.835, 14.297], [7.851, 3.626, 21.458], [9.155, 9.489, 18.311], [3.855, 3.626, 23.039], [6.439, 5.379, 21.942], [1.26, 9.152, 19.724], [2.865, 5.82, 16.696], [5.322, 7.127, 21.649], [-0.244, 1.876, 23.459], [-0.244, 8.877, 23.461], [5.347, 3.259, 19.286], [9.17, 1.36, 19.172], [7.746, 5.284, 18.111], [6.415, 1.768, 19.853], [1.378, 7.251, 17.531], [2.602, 0.127, 21.45], [5.003, 8.875, 23.464], [0.24, 9.664, 16.195], [9.107, 3.626, 23.039], [6.207, 5.325, 19.717], [1.189, 5.38, 21.937], [1.322, 1.671, 19.753], [6.749, 0.17, 17.285], [8.015, 3.282, 14.177], [1.192, 1.878, 21.936], [0.071, 7.129, 21.646], [3.821, 8.762, 19.279], [6.442, 1.876, 21.944], [9.61, 7.033, 15.574], [6.58, 8.709, 15.376], [5.36, 7.345, 19.33], [9.982, 7.931, 17.249], [5.327, 3.627, 21.652], [8.918, 6.798, 18.393], [1.191, 8.879, 21.934], [0.076, 0.128, 21.645], [-0.246, 5.378, 23.462], [5.0, 5.378, 23.465], [1.552, 5.718, 15.221], [0.573, 3.585, 18.924], [9.105, 7.127, 23.038], [7.853, 0.12, 21.458], [6.448, 3.463, 17.724], [9.593, 10.082, 13.222], [0.838, 7.778, 13.817], [7.618, 0.117, 19.117], [2.6, 3.629, 21.455], [9.11, 0.124, 23.038], [7.814, 5.379, 23.412], [7.816, 1.879, 23.413], [0.165, 0.377, 18.361], [2.56, 5.382, 23.408], [3.859, 7.429, 15.803], [4.625, 4.999, 16.301], [6.441, 8.877, 21.942], [2.596, 7.136, 21.452], [0.075, 3.629, 21.646], [2.564, 1.879, 23.407], [3.852, 7.128, 23.037], [5.004, 1.876, 23.464], [2.082, 7.246, 19.4], [1.862, 1.139, 14.704], [7.814, 8.876, 23.415], [5.791, 6.841, 15.722], [3.986, 0.743, 13.783], [2.895, 7.682, 13.842], [6.175, 3.556, 15.485], [4.247, 2.48, 15.278], [2.256, 10.603, 17.687], [9.989, 5.298, 13.751], [1.172, 5.431, 19.81], [9.351, 9.647, 11.079], [9.322, 4.143, 18.396], [7.814, 9.242, 13.926], [3.274, 9.134, 16.567], [7.325, 5.34, 16.136], [7.214, 8.77, 12.222], [6.24, 7.068, 17.655], [2.532, 2.091, 16.582], [7.998, 1.387, 13.364], [3.937, 1.936, 18.774], [0.485, 2.094, 17.309]]}, "run_times": ["melt and quench of 2 cells with the learned potential PET-MAD, 64 runs (162 atoms): 2,129 to 5,358 s each on 4 vCPUs (AMD EPYC, Intel Xeon).", "r²SCAN relaxation, 128 runs (162 atoms): 332 to 5,263 s each on 16 vCPUs (AMD EPYC, Intel Xeon).", "HSE06 single point, 4 runs (162 atoms): 456 to 1,578 s each on 16 vCPUs (AMD EPYC, Intel Xeon)."]}